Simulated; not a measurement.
{"series": "The ions of TiCpₙMe, in the gas", "what_changes": "the number of Cp ligands, n", "about": "These values are gathered from the members' own records, and the series may have further members that aren't given here. A pair of members is compared in the methods that have both. The methods disagree on it if two put it in opposite orders, each by more than any stated margin, and it's otherwise too close to tell if one is within that margin. Signs are counted likewise. A percentage is null where the mean size is within the margin. Agreement between methods doesn't show that they're right.", "quantities": [{"quantity": "the vertical ionisation energy, in eV", "methods_and_checks": ["Single points in PySCF, in a triple-zeta basis with diffuse functions (quadruple zeta for CCSD(T)), on ωB97X-D3(BJ) structures, with a shared spin–orbit shift and, unless the value is vertical, zero-point energy. A member may never have been made. The check that follows covers only the members that are marked as within it. On 24 measured vertical ionisation energies of transition metals' compounds (d⁰ and d¹⁰ halides and oxides, metallocenes and two carbonyls), ωB97M-V is off by a mean of 0.22 eV (2.3%), which passes the limit of 5% that was set beforehand, as do its trends."], "members": [{"member": "TiMe", "ωB97M-V": 6.29, "PBE0-D3(BJ)": 6.48, "r²SCAN-D4": 6.63, "B2GP-PLYP-D3(BJ)": 6.33, "CCSD(T)": 6.4}, {"member": "TiCpMe", "ωB97M-V": 6.32, "PBE0-D3(BJ)": 6.27, "r²SCAN-D4": 6.23, "B2GP-PLYP-D3(BJ)": 6.29, "CCSD(T)": 6.39}, {"member": "TiCp2Me", "ωB97M-V": 6.41, "PBE0-D3(BJ)": 6.29, "r²SCAN-D4": 6.18, "B2GP-PLYP-D3(BJ)": 5.99}], "agreement": {"margin": 0.05, "all methods": {"on_each_member's_sign": {"agree": 3, "disagree": 0}, "on_each_pair's_order": {"agree": 0, "disagree": 2, "too_close_to_tell": 1}}, "PBE0-D3(BJ) against ωB97M-V": {"on_each_member's_sign": {"agree": 3, "disagree": 0}, "on_each_pair's_order": {"agree": 0, "disagree": 1, "too_close_to_tell": 2}, "mean_difference": 0.00667, "mean_absolute_difference_as_percent_of_the_mean_size": 1.9, "mean_absolute_difference_in_changes_between_members_as_percent_of_their_mean_size": 258.3}, "r²SCAN-D4 against ωB97M-V": {"on_each_member's_sign": {"agree": 3, "disagree": 0}, "on_each_pair's_order": {"agree": 0, "disagree": 1, "too_close_to_tell": 2}, "mean_difference": 0.00667, "mean_absolute_difference_as_percent_of_the_mean_size": 3.5, "mean_absolute_difference_in_changes_between_members_as_percent_of_their_mean_size": 475.0}, "B2GP-PLYP-D3(BJ) against ωB97M-V": {"on_each_member's_sign": {"agree": 3, "disagree": 0}, "on_each_pair's_order": {"agree": 0, "disagree": 2, "too_close_to_tell": 1}, "mean_difference": -0.137, "mean_absolute_difference_as_percent_of_the_mean_size": 2.6, "mean_absolute_difference_in_changes_between_members_as_percent_of_their_mean_size": 383.3}, "CCSD(T) against ωB97M-V": {"on_each_member's_sign": {"agree": 2, "disagree": 0}, "on_each_pair's_order": {"agree": 0, "disagree": 0, "too_close_to_tell": 1}, "mean_difference": 0.09, "mean_absolute_difference_as_percent_of_the_mean_size": 1.4, "mean_absolute_difference_in_changes_between_members_as_percent_of_their_mean_size": null}}}, {"quantity": "the adiabatic ionisation energy, in eV", "methods_and_checks": ["Single points in PySCF, in a triple-zeta basis with diffuse functions (quadruple zeta for CCSD(T)), on ωB97X-D3(BJ) structures, with a shared spin–orbit shift and, unless the value is vertical, zero-point energy. A member may never have been made. Each ion has the lowest form that any start reached. Other isomers weren't searched for, and may lie lower. The check that follows covers only the members that are marked as within it. On 23 measured adiabatic ionisation energies of transition metals' compounds (small oxides, carbonyls, Cp compounds and three monofluorides), ωB97M-V is off by a mean of 0.22 eV (2.9%), which passes the limit of 5% that was set beforehand, as do its trends."], "members": [{"member": "TiMe", "ωB97M-V": 6.26, "PBE0-D3(BJ)": 6.44, "r²SCAN-D4": 6.59, "B2GP-PLYP-D3(BJ)": 6.31, "CCSD(T)": 6.38}, {"member": "TiCpMe", "ωB97M-V": 6.21, "PBE0-D3(BJ)": 6.15, "r²SCAN-D4": 6.11, "B2GP-PLYP-D3(BJ)": 6.2, "CCSD(T)": 6.27}, {"member": "TiCp2Me", "ωB97M-V": 6.38, "PBE0-D3(BJ)": 6.26, "r²SCAN-D4": 6.17, "B2GP-PLYP-D3(BJ)": 5.96}], "agreement": {"margin": 0.05, "all methods": {"on_each_member's_sign": {"agree": 3, "disagree": 0}, "on_each_pair's_order": {"agree": 0, "disagree": 2, "too_close_to_tell": 1}}, "PBE0-D3(BJ) against ωB97M-V": {"on_each_member's_sign": {"agree": 3, "disagree": 0}, "on_each_pair's_order": {"agree": 1, "disagree": 1, "too_close_to_tell": 1}, "mean_difference": 0.0, "mean_absolute_difference_as_percent_of_the_mean_size": 1.9, "mean_absolute_difference_in_changes_between_members_as_percent_of_their_mean_size": 176.5}, "r²SCAN-D4 against ωB97M-V": {"on_each_member's_sign": {"agree": 3, "disagree": 0}, "on_each_pair's_order": {"agree": 1, "disagree": 1, "too_close_to_tell": 1}, "mean_difference": 0.00667, "mean_absolute_difference_as_percent_of_the_mean_size": 3.4, "mean_absolute_difference_in_changes_between_members_as_percent_of_their_mean_size": 317.6}, "B2GP-PLYP-D3(BJ) against ωB97M-V": {"on_each_member's_sign": {"agree": 3, "disagree": 0}, "on_each_pair's_order": {"agree": 0, "disagree": 2, "too_close_to_tell": 1}, "mean_difference": -0.127, "mean_absolute_difference_as_percent_of_the_mean_size": 2.5, "mean_absolute_difference_in_changes_between_members_as_percent_of_their_mean_size": 276.5}, "CCSD(T) against ωB97M-V": {"on_each_member's_sign": {"agree": 2, "disagree": 0}, "on_each_pair's_order": {"agree": 0, "disagree": 0, "too_close_to_tell": 1}, "mean_difference": 0.09, "mean_absolute_difference_as_percent_of_the_mean_size": 1.4, "mean_absolute_difference_in_changes_between_members_as_percent_of_their_mean_size": null}}}, {"quantity": "the adiabatic electron affinity, in eV", "methods_and_checks": ["Single points in PySCF, in a triple-zeta basis with diffuse functions (quadruple zeta for CCSD(T)), on ωB97X-D3(BJ) structures, with a shared spin–orbit shift and, unless the value is vertical, zero-point energy. A member may never have been made. Each ion has the lowest form that any start reached. Other isomers weren't searched for, and may lie lower. The check that follows covers only the members that are marked as within it. On 36 measured adiabatic electron affinities of transition metals' compounds (mostly oxides and carbonyls, with only two halides), ωB97M-V is off by a mean of 0.20 eV (9.8%), which passes the limit of 12% that was set beforehand, as do its trends."], "members": [{"member": "TiMe", "ωB97M-V": 0.74, "PBE0-D3(BJ)": 0.59, "r²SCAN-D4": 0.54, "B2GP-PLYP-D3(BJ)": 0.7, "CCSD(T)": 0.9}, {"member": "TiCpMe", "note": "TiCpMe⁻ holds its electron so weakly that more diffuse functions might bind it markedly more. The doublet of TiCpMe⁻ lies too close to its quartet to be sure of its spin.", "ωB97M-V": 0.14, "PBE0-D3(BJ)": 0.33, "r²SCAN-D4": 0.46, "B2GP-PLYP-D3(BJ)": 0.21, "CCSD(T)": 0.25}, {"member": "TiCp2Me", "ωB97M-V": 0.37, "PBE0-D3(BJ)": 0.36, "r²SCAN-D4": 0.39, "B2GP-PLYP-D3(BJ)": 0.2}], "agreement": {"margin": 0.05, "all methods": {"on_each_member's_sign": {"agree": 3, "disagree": 0}, "on_each_pair's_order": {"agree": 2, "disagree": 1}}, "PBE0-D3(BJ) against ωB97M-V": {"on_each_member's_sign": {"agree": 3, "disagree": 0}, "on_each_pair's_order": {"agree": 2, "disagree": 0, "too_close_to_tell": 1}, "mean_difference": 0.01, "mean_absolute_difference_as_percent_of_the_mean_size": 28.0, "mean_absolute_difference_in_changes_between_members_as_percent_of_their_mean_size": 56.7}, "r²SCAN-D4 against ωB97M-V": {"on_each_member's_sign": {"agree": 3, "disagree": 0}, "on_each_pair's_order": {"agree": 2, "disagree": 1}, "mean_difference": 0.0467, "mean_absolute_difference_as_percent_of_the_mean_size": 43.2, "mean_absolute_difference_in_changes_between_members_as_percent_of_their_mean_size": 86.7}, "B2GP-PLYP-D3(BJ) against ωB97M-V": {"on_each_member's_sign": {"agree": 3, "disagree": 0}, "on_each_pair's_order": {"agree": 2, "disagree": 0, "too_close_to_tell": 1}, "mean_difference": -0.0467, "mean_absolute_difference_as_percent_of_the_mean_size": 22.4, "mean_absolute_difference_in_changes_between_members_as_percent_of_their_mean_size": 40.0}, "CCSD(T) against ωB97M-V": {"on_each_member's_sign": {"agree": 2, "disagree": 0}, "on_each_pair's_order": {"agree": 1, "disagree": 0}, "mean_difference": 0.135, "mean_absolute_difference_as_percent_of_the_mean_size": 30.7, "mean_absolute_difference_in_changes_between_members_as_percent_of_their_mean_size": 8.3}}}, {"quantity": "the peak of the total cross section for ionisation by electrons, in Å²", "methods_and_checks": ["The binary-encounter-Bethe (BEB) model, on PySCF's Hartree–Fock orbitals with its threshold moved to DFT's ionisation energy, or on G₀W₀'s levels from ωB97X-D3(BJ). Both have core potentials beyond Ne. On 1 measured peak cross section of a transition metal's compound, BEB on Hartree–Fock's levels is off by 0.30 Å² (2.0%), but that is too few to judge."], "members": [{"member": "TiMe", "BEB on Hartree–Fock's levels": 8.1, "BEB on G₀W₀'s levels": 9.19}, {"member": "TiCpMe", "BEB on Hartree–Fock's levels": 18.0, "BEB on G₀W₀'s levels": 20.2}, {"member": "TiCp2Me", "BEB on Hartree–Fock's levels": 28.4, "BEB on G₀W₀'s levels": 32.3}], "agreement": {"BEB on G₀W₀'s levels against BEB on Hartree–Fock's levels": {"on_each_member's_sign": {"agree": 3, "disagree": 0}, "on_each_pair's_order": {"agree": 3, "disagree": 0}, "mean_difference": 2.4, "mean_absolute_difference_as_percent_of_the_mean_size": 13.2, "mean_absolute_difference_in_changes_between_members_as_percent_of_their_mean_size": 13.8}}}, {"quantity": "the mean static electronic polarisability, in Å³", "methods_and_checks": ["ωB97M-V without its VV10 term, in PySCF, with all electrons in x2c-TZVPPall and diffuse functions. The polarisability is the electronic part alone, from the dipole in small static fields. The check that follows covers only the members that are marked as within it. On 16 measured polarisabilities (of hydrides, halides, three metallocenes and OsO4), ωB97M-V is off by a mean of 0.31 Å³ (3.6%), which passes the limit of 6% that was set beforehand, as do its trends."], "members": [{"member": "TiMe", "ωB97M-V": 17.0}, {"member": "TiCpMe", "ωB97M-V": 15.7}, {"member": "TiCp2Me", "ωB97M-V": 21.9}]}]}